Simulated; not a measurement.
{"formula": "CsYCr2O8", "space_group": "P-3m1", "property": "electric field gradients and quadrupole couplings", "method": {"name": "r²SCAN", "program": "dft", "known_error": "In our tests on 74 crystals, 83 quadrupole couplings of various elements lay typically 10% from the measured ones, and within 25% four times in five, though small ones can be far off."}, "notes": ["The gradients are for atoms at rest. Vzz is the tensor's principal value of largest size. A coupling is the size of eQVzz/h, for the isotope's tabulated quadrupole moment Q (Stone, IAEA, INDC(NDS)-0833, 2021). A site's number counts its element's sites in the structure's order.", "The remaining notes are on the crystal's structure and ground state.", "In a chromate or an alkali metal's vanadate, the gap in r²SCAN can be too wide, as four were by 15 to 23% in our tests."], "values": {"sites": {"Cs": {"Vzz_1e21_V_per_m2": -3.18, "asymmetry": 0.0, "isotope": "133Cs", "quadrupole_coupling_size_MHz": 0.264, "highest_NQR_line_MHz": 0.057}, "Y": {"Vzz_1e21_V_per_m2": -3.69, "asymmetry": 0.0}, "Cr": {"Vzz_1e21_V_per_m2": -0.41, "asymmetry": 0.0, "isotope": "53Cr", "quadrupole_coupling_size_MHz": 1.49, "highest_NQR_line_MHz": 0.747}, "O1": {"Vzz_1e21_V_per_m2": 2.28, "asymmetry": 0.0, "Vzz_axis": "along c (towards a neighbouring Cr)", "isotope": "17O", "quadrupole_coupling_size_MHz": 1.41, "highest_NQR_line_MHz": 0.423}, "O2": {"Vzz_1e21_V_per_m2": 3.83, "asymmetry": 0.52, "Vzz_axis": "towards a neighbouring Cr", "isotope": "17O", "quadrupole_coupling_size_MHz": 2.37, "highest_NQR_line_MHz": 0.678}}}, "structure": {"cell": {"a": 5.756, "c": 8.248}, "sites": [["Cs", "1a", 0, 0, 0], ["Y", "1b", 0, 0, 0.5], ["Cr", "2d", "1/3", "2/3", 0.2674], ["O", "2d", "1/3", "2/3", 0.0738], ["O", "6i", 0.1767, 0.8233, 0.3326]], "relaxed_in": "r²SCAN", "starting_structure": "a calculated one from the Alexandria database"}, "ground_state": {"method": "r²SCAN", "program": "dft", "energy_above_hull_meV_per_atom": 0, "magnetic_order": "none"}, "notes_on_the_results": {"notes": ["By Löwdin's projections, O1's p orbital along the axis of Vzz holds 1.48 electrons, and the two across it 1.56 each on average; O2's p orbital along the axis of Vzz holds 1.52 electrons, and the two across it 1.64 each on average. These counts move charge from anions to cations, so they compare only between sites with like neighbours, and to about 0.03 electron. In our tests an imbalance of under 0.2 electron followed the gradient poorly."]}, "run_times": {"this_property": ["r²SCAN single point with electric field gradients (12 atoms, 240 k-points): 20 s on 4 vCPUs (Intel Xeon).", "r²SCAN single point (12 atoms, 240 k-points): 24 s on 4 vCPUs (Intel Xeon).", "Together these used 2.9 vCPU-minutes."]}}